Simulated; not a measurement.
{"property": "XPS core-level shifts at a defect", "host": "β-Si₃N₄", "formula": "Si3N4", "space_group": "P6_3/m", "defect": "an interstitial Ir", "symbol": "Ir_i(-3)", "charge": -3, "series": ["Core-level shifts of the host's atoms around an interstitial guest in β-Si₃N₄"], "method": "Every value is calculated by DFT, and not measured, in the plane-wave PAW program VASP 6.6.1. The cell has 168 sites, on a lattice from r²SCAN in our DFT code, with one mean-value k-point, a cutoff of 410 eV and the PAW files Ir, N and Si_GW. The start is the lowest state of this charge in an earlier search of many sites, shapes and spins, in r²SCAN and HSE06. Its relaxation is in the meta-GGA r²SCAN, as a closed shell. That state's bonds, charges and core levels are used to choose at most three atoms, within 5.5 Å of the defect. On that structure, r²SCAN, the screened hybrid HSE06 and the GGA PBEsol give each one's binding energy as the difference of two total energies (ΔSCF), without and with a whole core hole. Its electron leaves the cell, the valence electrons relax, and the atoms and the other core electrons are held. The hole has no spin, and there is no spin–orbit coupling. Such an energy holds a constant of the PAW file, so only its shift is given, from a reference in the same supercell. Our own code aligns each cell with the perfect one by its far atoms' core levels, and takes out the potential of a charged defect's images, as Kumagai and Oba's point charges (Phys. Rev. B 89, 195205) in the crystal's calculated static permittivity. Bader charges are from critic2, with the smooth valence density summed in the whole density's basins, so they can differ from all-electron ones. The warm-ups start from neutral atoms' density, which in a charged cell draws a harmless warning from VASP's mixer (BRMIX).", "definitions": "A positive shift is to a higher binding energy. It's that between two peaks of one sample, with one Fermi level, in the limit of few defects. A defect that moves the Fermi level also moves all the peaks together, which isn't counted. A charged defect's own potential is counted, with no screening by free carriers or by a nearby defect of the other sign. The initial-state part is from the Kohn–Sham core level in the ground state, and the screening part is the rest, which is negative where the electrons screen the hole better than at the reference. The final state is the one that an SCF with a closed shell reached, and there are no satellites, widths or intensities. Few atoms lie beside a dilute defect, so a shift doesn't show that its peak could be seen. A small v is a vacancy.", "lab_check": "This method missed its lab check, whose mark was a mean miss of 25%. On 36 shifts of a host's atom with one or two known bonds changed, r²SCAN's mean miss was 0.63 eV, or 56% of the measured shifts' mean size (59% in HSE06 and 52% in PBEsol). Of the 34 that were measured at 0.3 eV or more, it gave 33 the right sign and 1 almost no shift, but it gave the smaller shift of Si–H in silicon the wrong sign. All are lines of O, C, Si, Ge or As, so no metal's line was checked, and none was measured at a lone defect in a bulk crystal. They are of the same bond at a surface, at an interface or in a film, where its strain, screening and charge differ. Our shift was too large in 13 of the 14 where our defect was charged (mostly O–H), and too small in 15 of the 22 where it was neutral. On 6 shifts between two forms of a guest, mostly in heavily doped or implanted samples, r²SCAN's mean miss was 2.55 eV (89%), with every sign right. Most of that miss is from two shifts in SiO₂ between forms of opposite charge, which it made about 2.5 times too large.", "known_error": "In our tests in r²SCAN, a cell about twice as large moved 35 shifts at 16 charged defects by a mean 0.02 eV (1.5% of their mean size) and at most 0.08, and 12 shifts at 6 neutral ones by a mean 0.04 eV (6%) and at most 0.15, at a deep defect in silicon. A cutoff of 600 eV with harder PAW files for the light elements moved 20 shifts by a mean 0.01 eV (0.7%). Like atoms' core levels in the perfect cells differ by up to 0.04 eV, and mostly by under 0.01, so a shift of under 0.1 eV means little. Searching 47 defects again, with three times the random moves, found a state that was over 0.1 eV lower at 5 of their 154 stable charges (3%), all in oxides.", "notes": ["Ir's own line isn't given, as this defect is the reference for Ir's other forms in this crystal.", "In our tests on a few gas molecules, the frozen core of this PAW file for Si made Si 2p shifts about 10% larger than all-electron ΔSCF's in PySCF with bonds to F or Cl, and about 20% with bonds to O."], "lines": [{"line": "N 1s", "atom": "N8", "which": "the N whose bonds the defect changes most, or one of several such, which is on or near a site of its own, 2.8 Å from the nearest part of the defect", "neighbours_in_r²SCAN": "4 Si at 1.80 to 1.95 Å", "Bader_charge_in_r²SCAN_e": -2.27, "against": "the line of N on the same kind of site in the perfect crystal", "shift_eV": {"r²SCAN": -2.97, "HSE06": -3.0, "PBEsol": -2.78}, "shift_from_the_mean_line_of_all_its_sites_eV": {"r²SCAN": -2.87, "HSE06": -2.9, "PBEsol": -2.69}, "agreement_between_methods": "The three methods agree on the sign. They span 0.22 eV, or 8% of their mean size.", "parts_in_r²SCAN_eV": {"initial_state": -2.26, "screening": -0.71}, "alignment_and_images_included_in_r²SCAN_eV": -1.05, "reference_sites_in_r²SCAN": [{"is_this_atom's": true, "share": 0.75, "neighbours": "3 Si at 1.73 to 1.74 Å", "Bader_charge_e": -2.31, "shift_from_the_mean_eV": 0.1}, {"share": 0.25, "neighbours": "3 Si at 1.73 Å", "Bader_charge_e": -2.31, "shift_from_the_mean_eV": -0.3}]}, {"line": "Si 2p", "atom": "Si3", "which": "the Si whose bonds the defect changes most, or one of several such, which is on or near a site of its own, 2.4 Å from the nearest part of the defect", "neighbours_in_r²SCAN": "4 N at 1.81 to 1.91 Å and 1 Ir at 2.40 Å", "Bader_charge_in_r²SCAN_e": 2.83, "against": "the line of Si in the perfect crystal", "shift_eV": {"r²SCAN": -2.17, "HSE06": -2.17, "PBEsol": -2.06}, "agreement_between_methods": "The three methods agree on the sign. They span 0.11 eV, or 5% of their mean size.", "parts_in_r²SCAN_eV": {"initial_state": -1.67, "screening": -0.5}, "alignment_and_images_included_in_r²SCAN_eV": -1.07, "reference_sites_in_r²SCAN": [{"neighbours": "4 N at 1.73 to 1.74 Å", "Bader_charge_e": 3.08}]}, {"line": "Si 2p", "atom": "Si2", "which": "of the Si at and around the defect, the one with the largest initial-state shift, which is on or near a site of its own, 2.3 Å from the nearest part of the defect", "neighbours_in_r²SCAN": "4 N at 1.80 to 1.83 Å and 1 Ir at 2.33 Å", "Bader_charge_in_r²SCAN_e": 2.93, "against": "the line of Si in the perfect crystal", "shift_eV": {"r²SCAN": -2.56, "HSE06": -2.56, "PBEsol": -2.43}, "agreement_between_methods": "The three methods agree on the sign. They span 0.13 eV, or 5% of their mean size.", "parts_in_r²SCAN_eV": {"initial_state": -2.12, "screening": -0.44}, "alignment_and_images_included_in_r²SCAN_eV": -1.07, "reference_sites_in_r²SCAN": [{"neighbours": "4 N at 1.73 to 1.74 Å", "Bader_charge_e": 3.08}]}], "structure_in_r²SCAN": {"shape": "One Ir lies between the sites, with 4 Si at 2.33 to 2.44 Å and 7 N at 2.63 to 2.96 Å. Of the host's other atoms, these have drawn together: Si–N from 3.11 to 1.95 Å.", "largest_force_eV_per_Å": 0.02, "triplet_above_the_closed_shell_at_this_structure_and_k_point_eV": 2.7, "nearest_and_most_shifted_atoms": {"columns": "atom, x, y and z (Å from the defect's middle), Bader charge (e), and initial-state shift (eV; N 1s and Si 2p) from its own site in the perfect crystal, or for one of the defect's own atoms from its reference", "rows": ["Ir1 0.000 0.000 0.000 -1.68 –", "Si2 -1.703 -1.595 -0.002 +2.93 -2.12", "Si3 -1.816 0.868 1.312 +2.83 -1.67", "Si4 -1.817 0.867 -1.312 +2.83 -1.67", "Si5 0.134 2.436 0.000 +2.99 -1.57", "N6 1.853 1.862 0.000 -2.28 -1.04", "N7 1.437 -2.304 -0.002 -2.30 -0.66", "N8 -2.773 -0.144 -0.001 -2.27 -2.26", "N9 -0.700 2.302 -1.555 -2.28 -2.12", "N10 -0.700 2.303 1.555 -2.28 -2.11", "N11 -1.003 -2.340 1.514 -2.29 -1.68", "N12 -1.003 -2.340 -1.518 -2.29 -1.69", "Si13 2.887 -1.315 -0.001 +3.07 -0.83", "N14 2.865 -0.359 1.452 -2.32 -0.92", "N15 2.865 -0.358 -1.454 -2.32 -0.92", "Si16 0.628 -2.850 1.466 +3.07 -1.12", "N17 -3.295 -2.457 -0.005 -2.28 -2.08", "N18 -3.287 2.000 -1.466 -2.28 -1.70", "N19 -3.287 2.000 1.468 -2.28 -1.69", "N20 -4.878 -0.363 1.518 -2.31 -1.69"]}, "primitive_cell_Å": ["0.0000 0.0000 -2.9061", "3.8027 -6.5865 0.0000", "-7.6055 0.0000 0.0000"], "supercell_matrix": [[0, 2, 1], [0, 1, -1], [-4, -1, 0]], "nearest_image_Å": 13.2}, "run_times": ["r²SCAN relaxation in VASP, with core levels and a triplet's single point (169 atoms): 1,375 s on 16 vCPUs (AMD EPYC).", "r²SCAN relaxation of the perfect cell in VASP, with core levels and Bader charges (168 atoms): 447 s on 16 vCPUs (AMD EPYC).", "r²SCAN single point in VASP, and its Bader charges in critic2, 2 runs (168 to 169 atoms): 265 to 304 s each on 16 vCPUs (AMD EPYC).", "r²SCAN single points without a core hole and with each, in VASP, from a semilocal warm-up, 3 runs (168 to 169 atoms): 382 to 967 s each on 16 vCPUs (AMD EPYC, Intel Xeon).", "HSE06 single point without a core hole, in VASP, from a semilocal warm-up, 2 runs (168 to 169 atoms): 684 to 1,039 s each on 16 vCPUs (AMD EPYC, Intel Xeon).", "HSE06 single point with a core hole, in VASP, from a semilocal warm-up, 6 runs (168 to 169 atoms): 738 to 1,083 s each on 16 vCPUs (AMD EPYC, Intel Xeon).", "PBEsol single points without a core hole and with each, in VASP, from a semilocal warm-up, 3 runs (168 to 169 atoms): 148 to 535 s each on 16 vCPUs (AMD EPYC, Intel Xeon).", "PBEsol single point without a core hole, in VASP, from a semilocal warm-up (168 atoms): 168 s on 16 vCPUs (AMD EPYC)."]}